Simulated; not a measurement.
{"formula": "Ca3Al2Ge2", "space_group": "Immm", "property": "vacancy", "of": {"defect": "Ca vacancy", "site": ["Ca", "4j", 0.5, 0, 0.1858], "charge": 0}, "method": {"name": "r²SCAN supercell, relaxed in a fixed cell", "program": "dft", "known_error": "In 25 pure metals the vacancy's energy was 0.3 eV from the measured one on average and up to 1.1 eV off; no alloy or metallic compound was checked, and of magnetic compounds only two oxides, whose O vacancies were 0.3 and 0.9 eV too high."}, "notes": ["It is in a supercell of 49 atoms that repeats every 10.0 Å.", "Its cell was run without spin, so no moment was looked for.", "In the compound the chemical potential of Ca is at most its element's, and wherever it is lower, the vacancy costs less by as much.", "An element's sites are numbered in the order in which the structure lists them."], "structure": {"cell": {"a": 4.107, "b": 4.568, "c": 18.511}, "sites": [["Ca", "2a", 0, 0, 0], ["Ca", "4j", 0.5, 0, 0.1858], ["Al", "4i", 0, 0, 0.4319], ["Ge", "4j", 0.5, 0, 0.3544]], "relaxed_in": "r²SCAN", "starting_structure": "a calculated one from the Materials Project"}, "values": {"formation_energy_with_its_atom_put_in_its_element_eV": 2.31, "the_same_with_no_atom_moved_eV": 2.61, "element_as": "fcc Ca (space group Fm-3m)", "change_of_net_moment_muB": null}, "ground_state": {"method": "r²SCAN", "program": "dft", "energy_above_hull_meV_per_atom": 0, "magnetic_order": "none"}, "notes_on_the_results": {"notes": ["Of the sites that DFT relaxed, the cheapest is Ca2.", "Relaxing moves the nearest atoms: 5 Ge by 0.11 Å outwards on average; 2 Al by 0.34 Å inwards on average.", "A learned potential (PET-OMat) gave DFT its first guesses, and found no other low minimum by pushing the atoms around this vacancy. From the undistorted crystal, DFT reached the same energy. Also relaxed: Ca1, 0.49 eV higher (its largest move is Ge's 0.12 Å). That comparison is only on the relaxation's coarser k-points."]}, "run_times": {"this_property": ["The learned potential PET-OMat, relaxations of a supercell with a vacancy (48 atoms, 2 defect positions): 32 s on 16 vCPUs (Intel Xeon).", "r²SCAN relaxation in a fixed cell, 4 runs (18 k-points): from 26 s (48 atoms, 4 steps) to 65 s (48 atoms, 6 steps) on 16 vCPUs (AMD EPYC), summing to 3.0 min.", "r²SCAN single point, 4 runs: from 21 s (48 atoms, 18 k-points) to 3.1 min (48 atoms, 120 k-points) on 16 vCPUs (AMD EPYC), summing to 4.3 min.", "r²SCAN single point (7 atoms, 126 k-points): 11 s on 4 vCPUs (AMD EPYC).", "Together these used 2.1 vCPU-hours.", "Its runs, timed or not, include those on the perfect crystal, but not any shared ones behind its element's energy."]}}